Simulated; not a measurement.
{"formula": "Ba2InUO6", "space_group": "I4/m", "property": "effective masses", "method": {"name": "r²SCAN+U without spin–orbit coupling or phonons, as the bare bands' conductivity masses, averaged over each edge's carriers at 300 K", "program": "The DFT code and BoltzTraP2 26.3.1"}, "notes": ["A carrier's mass is the harmonic mean over directions.", "The distance to the next band is the least at one k-point, among the states within 0.1 eV of the edge.", "The moments are held in their order, which a real crystal may have lost at 300 K. Another order, even of nearly the same energy, can halve or double a heavy mass.", "Values are capped at 50 mₑ. A heavier mass is only rough, and the interpolation's noise can make it far too light.", "These masses can depend strongly on the U, and with the same U two codes differed by a quarter in one of our tests. Real carriers in such a crystal may hop as small polarons, which are left out.", "In reality an actinide's 5f bands are much changed by spin–orbit coupling and by correlation, which are left out, so the figures for any edge that is made of them are only a rough guide.", "The remaining notes are on the crystal's structure and ground state.", "The ground state's moments on uranium are the spins alone, without the orbital moments that spin–orbit coupling brings. The real moments on uranium, and their order, may be quite different, or they may vanish.", "In our tests on UO₂, CeO₂ and CeF₃, the gap in r²SCAN+U was about 1 to 3 eV too narrow (against the measured gaps in Chen and Kaltsoyannis, J. Phys. Chem. C 126, 11426, 2022; Lukens et al., Chemical Science, 2023; and Itoh et al., Journal of Luminescence, 2009).", "With spin–orbit coupling a gap in r²SCAN+U is usually too narrow, so it needn't be nearer the real one than the gap without.", "r²SCAN+U can choose the wrong magnetic order, or give one to a crystal that really has none."], "caution": "Some of these results are doubtful; see the notes after them.", "structure": {"cell": {"a": 6.041, "c": 8.636}, "sites": [["Ba", "4d", 0, 0.5, 0.25], ["In", "2a", 0, 0, 0], ["U", "2b", 0, 0, 0.5], ["O", "4e", 0, 0, 0.2516], ["O", "8h", 0.2144, 0.2888, 0]], "relaxed_in": "r²SCAN+U (U = 1 eV on uranium)", "starting_structure": "a calculated one from the Alexandria database"}, "values": {"electron_mass_mₑ": 2.2, "electron_masses_by_direction_mₑ": {"in the ab plane": 1.5, "along c": 20}, "electron_density_of_states_mass_mₑ": 4.3, "effective_density_of_conduction_states_at_300_K_per_cm3": 2.2e+20, "distance_to_the_next_conduction_band_of_its_spin_eV": 0.08, "hole_mass_mₑ": "over 50", "hole_masses_by_direction_mₑ": {"in the ab plane": "over 50", "along c": "over 50"}, "hole_density_of_states_mass_mₑ": 35, "effective_density_of_valence_states_at_300_K_per_cm3": 5.2e+21, "distance_to_the_next_valence_band_of_its_spin_eV": 1.08}, "ground_state": {"method": "r²SCAN+U", "program": "dft", "energy_above_hull_meV_per_atom": 0, "magnetic_order": "antiferromagnetic"}, "notes_on_the_results": {"notes": ["Holes: 1400 mₑ in the ab plane and 1900 along c, with a harmonic mean of 1500. Their density-of-states mass, with all bands and valleys, is 35.1 mₑ. At the edge's own wavevector, the next band of its spin lies 1.44 eV lower. Among the states within 0.1 eV of the edge, that vertical distance falls to about 1.08 eV.", "The magnetic cell is twice as large as the crystal's primitive cell. That folds the bands, so the next band can be the same one, brought from another wavevector."], "on_the_method": {"known_error": "We have no test on magnets or on bands as narrow as its holes', whose masses depend strongly on the functional and the U, and whose real carriers often hop as small polarons."}}, "run_times": {"this_property": ["r²SCAN+U single point with band energies, 5 runs (20 atoms, 108 k-points, spin-polarised): from 61 s (bands at 35 k-points) to 2.4 min (bands at 320 k-points) on 16 vCPUs (Intel Xeon), summing to 8.4 min.", "BoltzTraP2, band interpolation and Boltzmann transport (20 atoms, 14 bands, 414 irreducible k-points): 6 s on 4 vCPUs (Intel Xeon).", "Together these used 2.3 vCPU-hours."]}}